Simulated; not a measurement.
{"formula": "PbCl2", "space_group": "Pnma", "property": "relaxed structure and ground state", "method": {"name": "PBE", "program": "VASP 6.6.1", "in_general": "The crystal is relaxed with density functional theory in VASP, a plane-wave PAW code, using PBE, a GGA functional, with spin. DFT starts from a learned potential's guess (PET-MAD or PET-OMat) where that lies near the starting structure, and from the starting structure too where the guess goes far. A few collinear magnetic orders are tried wherever a moment survives, and the relaxation keeps the starting symmetry unless such an order lowers it. All this is at 0 K, for perfectly ordered crystals, without zero-point energy, spin–orbit coupling, a Hubbard U or long-range dispersion forces. VASP gives the energies, forces and stresses, and our own optimiser moves the atoms and the cell, with the stress corrected for the finite cutoff.", "caveats": ["Spin–orbit coupling, which is left out, may narrow this gap. In our tests on 186 insulators with lead, pooled over methods from PBE and r²SCAN to hybrids and G₀W₀, it took 0.3 eV off the gap in the median, and up to 1.4."]}, "structure": {"cell": {"a": 7.805, "b": 4.58, "c": 9.483}, "sites": [["Pb", "4c", 0.2348, 0.25, 0.0784], ["Cl", "4c", 0.008, 0.25, 0.8478], ["Cl", "4c", 0.1415, 0.25, 0.4153]], "relaxed_in": "PBE", "starting_structure": "a measured one from the Crystallography Open Database", "before_relaxation": {"space_group": "Pnma", "cell": {"a": 7.608, "b": 4.525, "c": 9.03}, "sites": [["Pb", "4c", 0.2383, 0.25, 0.0956], ["Cl", "4c", 0.0232, 0.25, 0.837], ["Cl", "4c", 0.139, 0.25, 0.4258]]}}, "values": {"volume_Å3_per_atom": 28.25, "density_g_per_cm3": 5.45, "formation_energy_eV_per_atom": -1.186, "band_gap_eV": 3.74, "least_direct_gap_eV": 3.89, "magnetic_order": "none"}, "measured": ["Measured at an unlisted temperature: a = 7.608 Å, b = 4.525 Å and c = 9.030 Å (Wyckoff, Crystal Structures, volume 1, 1963; COD 9009195). The relaxed volume is 9.1% larger. In the measured cell, the relaxed fractional coordinates put every atom within 0.16 Å of its measured place."], "notes_on_the_results": {"notes": ["Relaxed PbCl₂: space group Pnma, 12 atoms in the primitive cell, 28.25 Å³ per atom, 5.45 g/cm³", "Neighbours: Pb has 7 Cl at 2.81 to 3.28 Å. Cl1 has 3 Pb (1 at 2.81 and 2 at 3.05 Å). Cl2 has 4 Pb (2 at 2.93, 1 at 3.17 and 1 at 3.28 Å).", "Formation energy: −1.186 eV per atom, from fcc Pb (space group Fm-3m) and Cl₂ molecules.", "Magnetism: no moments survive from a start with parallel spins.", "Band gap (PBE): 3.74 eV, indirect, from a point near k = (0, 0.43, 0.33) to the zone-boundary point k = (0.5, 0, 0.5). The least direct gap is 3.89 eV, at a point near k = (0.41, 0, 0.37). Spin–orbit coupling, which is left out, may narrow this gap. In our tests on 186 insulators with lead, pooled over methods from PBE and r²SCAN to hybrids and G₀W₀, it took 0.3 eV off the gap in the median, and up to 1.4. Here k is in the reciprocal axes of the conventional cell."]}, "run_times": {"this_calculation": ["VASP, PBE single point (12 atoms, 16 k-points, spin-polarised, light settings): 30 s on 16 vCPUs (AMD EPYC).", "The learned potential PET-OMat, finite-difference Hessian to precondition DFT's relaxation, 2 runs (12 atoms): 8 to 13 s each on 4 vCPUs (AMD EPYC).", "VASP, PBE relaxation, 2 runs (12 atoms): 2.1 min (16 k-points, 5 steps) and 3.1 min (60 k-points, 3 steps) on 16 vCPUs.", "VASP, PBE single point with band energies (12 atoms, 45 k-points, bands at 122 k-points): 3.4 min on 16 vCPUs (Intel Xeon).", "Together these used 2.5 vCPU-hours."]}}